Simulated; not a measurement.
{"formula": "Rb2Ag4S3", "space_group": "C2/m", "property": "point defect", "of": {"defect": "interstitial Rb"}, "method": {"name": "r²SCAN supercell at one k-point, searched from several starting structures in PBEsol, corrected for its size, and set against HSE06's band edges", "program": "VASP 6.6.1, with our DFT code for the band edges and the permittivity, and pydefect 0.10.1 for the correction"}, "notes": ["Only its likeliest places were calculated, so a lower one may have been missed. Only the nearest neighbours are listed, so longer bonds may be left out.", "The remaining notes are on the crystal's structure and ground state.", "r²SCAN puts Cu's and Ag's filled d levels too high, so such a compound's gap is typically 0.6 to 1.1 eV too narrow, and can close."], "caution": "Some of these results are doubtful; see the notes after them.", "values": {"host_band_gap_eV": 0.94, "stable_charges": [1, 0], "transition_levels": [{"charges": "+1/0", "above_valence_band_eV": 0.92, "below_conduction_band_eV": 0.02, "kind": "shallow donor"}], "formation_energy_with_fermi_level_at_valence_band_top_eV": {"+1": 1.52, "0": 2.43}, "formation_energy_with_fermi_level_in_mid_gap_eV": 1.99, "growth_for_these_energies": {"favours_the_defect": "most", "chemical_potentials_from_elements_at_0_K_eV": {"Rb": -1.82}, "in_equilibrium_with": ["elemental Ag", "solid RbAgS from Alexandria", "solid RbAg₅S₃ from the Materials Project"]}, "opposite_growth": {"chemical_potentials_from_elements_at_0_K_eV": {"Rb": -1.99}, "in_equilibrium_with": ["solid RbAgS from Alexandria", "solid RbAg₅S₃ from the Materials Project", "solid Rb₂S₃ from the Materials Project"], "adds_to_formation_energy_eV": 0.17}}, "structure": {"cell": {"a": 18.093, "b": 4.3, "c": 11.851, "beta": 108.39}, "sites": [["Rb", "4i", 0.1688, 0, 0.3407], ["Rb", "4i", 0.3113, 0, 0.1581], ["Ag", "4i", 0.0841, 0, 0.5833], ["Ag", "4i", 0.0873, 0, 0.0079], ["Ag", "4i", 0.4813, 0, 0.8688], ["Ag", "4i", 0.4882, 0, 0.6258], ["S", "4i", 0.0324, 0, 0.7742], ["S", "4i", 0.347, 0, 0.8929], ["S", "4i", 0.3614, 0, 0.4596]], "relaxed_in": "r²SCAN", "starting_structure": "a calculated one from the Materials Project"}, "ground_state": {"method": "r²SCAN", "program": "our DFT code", "energy_above_hull_meV_per_atom": 1, "magnetic_order": "none"}, "notes_on_the_results": {"notes": ["Charges from +1 to −1 were calculated, in a supercell of 54 atoms whose images lie 11.1 Å apart. There, at one mean-value k-point, away from Γ, VASP relaxed six defect structures with PBEsol, and then, with r²SCAN, the best at each charge that the defect held. A relaxation stops, often at its first step in the second functional, once it is predicted to gain under 4 meV more in the first or 8 meV in the second, and that gain is counted. One that runs out of steps may have up to 50 meV left. The size correction (after Kumagai and Oba) uses a static permittivity of 8 to 22 by axis, from our DFT code's perturbation theory with r²SCAN. That functional gives this crystal a direct gap of only 0.44 eV, so the permittivity is a rough one, from a coarse k-mesh that avoids the points of high symmetry.", "Aligned by the mean electrostatic potential, HSE06's valence-band top lies 0.42 eV below r²SCAN's, and its conduction-band bottom 0.10 eV above r²SCAN's, whose gap is 0.42 eV with the supercell's settings. Unless it is said below, a deep level stays put while those edges move, so its depth changes by that edge's shift.", "The level (+1/0) is shallow: no deeper state of its electron was found by a search that began in PBEsol, and a hydrogen-like model with a calculated band mass of 0.31 free-electron masses binds it by roughly 0.022 eV.", "At a charge of +1, it has 4 S at 3.04 to 3.23 Å, 4 Rb at 3.11 to 3.67 Å and 1 Ag at 3.19 Å.", "These energies put the crystal 1 meV per atom above its competing phases of other formulas, which is within the functional's error, so it is taken as level with them, which narrows the chemical potentials' range or fixes them. From its element at 0 K, whatever else that would form, it costs 1.82 eV less."], "on_the_method": {"known_error": "This sort of defect wasn't checked systematically, but donors' levels deeper than 0.1 eV were 0.4 eV from measured ones on average, and anion vacancies' 0.6 eV; formation energies were 0.5 eV off for Schottky and Frenkel pairs, nearly all in halides, and a like calculation of neutral oxygen vacancies was 0.8 eV off."}}, "run_times": {"this_property": ["Our DFT code, r²SCAN single point (18 atoms, 24 k-points): 15 s on 4 vCPUs (AMD EPYC).", "Our DFT code, HSE06 single point, 2 runs (18 atoms, 60 k-points): 3.3 to 4.1 min each on 32 vCPUs (AMD EPYC).", "Our DFT code, r²SCAN single point with band energies (18 atoms, 60 k-points, bands at 4 k-points): 25 s on 4 vCPUs (AMD EPYC).", "Our DFT code, r²SCAN DFPT permittivity and Born charges with their ground state (18 atoms, 25 k-points): 4.7 min on 16 vCPUs (AMD EPYC).", "Our DFT code, r²SCAN DFPT Γ-point phonons with their ground state (18 atoms, 25 k-points): 23 min on 16 vCPUs (AMD EPYC).", "pydefect, finite-size charge corrections, 6 runs: 2 to 3 s each on 4 vCPUs (AMD EPYC), summing to 14 s.", "Its runs, timed or not, include those on the perfect crystal, and any on an element, but not those behind its hull of competing phases."]}}